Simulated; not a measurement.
{"formula": "Zn2Sn2Sb3As", "space_group": "C2", "property": "orbital make-up of the electronic states", "method": {"name": "r²SCAN+rVV10, with Löwdin's projections of the states", "program": "our DFT code", "known_error": "In our tests on 61 crystals, our DFT code and VASP agreed within 0.05 eV on a centre and 1 point on a share nine times in ten, but another choice of orbitals often changes a share by 10 to 60% of itself, and typically moves a centre by 0.1 eV, or by 0.3 for an early metal's d and 0.7 for a metal's p."}, "notes": ["Our DFT code projects the states on free atoms' orbitals, made orthogonal by Löwdin's method, and our own script averages over energy, so counts and shares are approximate.", "A shell's centre is the mean energy of the middle 80% of its filled states, over all its element's atoms, and its marks are the means around their 10% and 90% points. Its count includes its share of the bonds, so a formally empty shell has one too.", "In our tests against measurement (in arXiv:1505.05245 and arXiv:2007.11150), r²SCAN put the d states of Zn and Cd 1.6 to 3.2 eV too high.", "Energies are from the valence-band top, and states are counted down to −17 eV. A shell may have gaps between its marks, so its centre is a mean and needn't be a level. Weight in a distant band can pull a mark far out, and the centre too.", "The shares of the highest filled and the lowest empty state are means over any states that are degenerate with them. Those within 0.3 eV can differ, since a flatter band nearby can outweigh that state.", "The rest of the states lies in shells that aren't named, such as most elements' outer s, or in no orbital, as between the atoms. Most metals' empty p shells aren't projected on, so their neighbours' counts and shares take in part of that weight.", "These states are calculated without spin–orbit coupling, which would split Sb 5p and Sn 5p, and could mix or swap the make-up of the band edges.", "The remaining notes are on the crystal's structure and ground state.", "With spin–orbit coupling a gap in r²SCAN+rVV10 is usually too narrow, so it needn't be nearer the real one than the gap without."], "caution": "Some of these results are doubtful; see the notes after them.", "structure": {"cell": {"a": 13.812, "b": 6.175, "c": 6.168, "beta": 116.41}, "sites": [["Zn", "4c", 0.1188, 0, 0.8542], ["Sn", "4c", 0.1221, 0.5257, 0.3825], ["Sb", "2a", 0, 0.2393, 0], ["Sb", "4c", 0.2496, 0.2633, 0.7793], ["As", "2b", 0, 0.7845, 0.5]], "relaxed_in": "r²SCAN+rVV10", "starting_structure": "a calculated one from the Open Quantum Materials Database"}, "values": {"filled_shells": {"Zn 3d": {"electrons_per_atom": 10.0, "centre_eV": -7.38, "lower_mark_eV": -7.6, "upper_mark_eV": -7.1}, "Sn 5s": {"electrons_per_atom": 1.4, "centre_eV": -8.14, "lower_mark_eV": -11.5, "upper_mark_eV": -5.1}, "Sn 5p": {"electrons_per_atom": 2.4, "centre_eV": null, "lower_mark_eV": null, "upper_mark_eV": -1.6}, "Sb 5s": {"electrons_per_atom": 1.7, "centre_eV": -9.53, "lower_mark_eV": -10.9, "upper_mark_eV": -4.6}, "Sb 5p": {"electrons_per_atom": 3.8, "centre_eV": -2.79, "lower_mark_eV": -6.3, "upper_mark_eV": -1.0}, "As 4s": {"electrons_per_atom": 1.7, "centre_eV": -11.34, "lower_mark_eV": -12.1, "upper_mark_eV": -5.9}, "As 4p": {"electrons_per_atom": 4.0, "centre_eV": -3.23, "lower_mark_eV": -6.7, "upper_mark_eV": -1.3}}, "shares_within_0.3_eV_of_the_valence_band_top_percent": {"Sb 5p": 67, "As 4p": 16, "Sn 5p": 7, "Zn 3d": 2, "Sb 5s": 1, "the rest": 6}, "shares_within_0.3_eV_of_the_conduction_band_bottom_percent": {"Sb 5p": 29, "Sn 5s": 23, "Sn 5p": 9, "As 4p": 8, "As 4s": 7, "Sb 5s": 7, "the rest": 16}, "shares_of_the_highest_filled_state_percent": {"Sb 5p": 73, "As 4p": 13, "Sn 5p": 6, "Zn 3d": 2, "Sb 5s": 1, "the rest": 5}, "shares_of_the_lowest_empty_state_percent": {"Sn 5s": 24, "Sb 5s": 20, "Sb 5p": 14, "As 4s": 11, "Sn 5p": 4, "As 4p": 4, "the rest": 24}}, "ground_state": {"method": "r²SCAN+rVV10", "program": "our DFT code", "energy_above_hull_meV_per_atom": 11, "magnetic_order": "none"}, "notes_on_the_results": {"notes": ["Part of Sn 5p lies far down, among the s bands, which pull its lower mark down to −10.3 eV, and can pull its centre too, which comes out at −4.04 eV, so neither is given as a value.", "At the conduction-band bottom the band is so light that few k-points lie near it, so the shares within 0.3 eV of it may be off by 10 points.", "The remaining notes are on the crystal's structure and ground state.", "In r²SCAN+rVV10, a gap as narrow as this crystal's is often half the real one, or less."]}, "run_times": {"this_property": ["Our DFT code, r²SCAN+rVV10 single point with density of states (8 atoms, 6×6×6 k-mesh, 10×10×10 k-mesh for the density of states): 81 s on 16 vCPUs (AMD EPYC)."]}}